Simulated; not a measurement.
{"what": "the Al 2p and O 1s XPS lines at a defect", "defect": "Al in place of Hf", "place": "3.3 Å from the electrode's outer plane at interface 1, in the monoclinic HfO₂", "stack": "monoclinic HfO₂(010) between TiN(001) electrodes", "series": ["XPS lines: Impurities in place of the oxide's cation at interface 1, in a stack of monoclinic HfO₂(010) between TiN(001) electrodes, by the element", "XPS lines: Al in place of the oxide's cation at the interface, for monoclinic HfO₂ between electrodes, by the electrode"], "model": "The clean cell has 288 atoms and an area of 107 Å², with sides of 10.6 and 10.7 Å. It repeats the electrode and the oxide with no vacuum, so it's a shorted capacitor with two interfaces, whose outer planes of metal are 21.5 Å apart. The electrode is 5 atomic planes of rock-salt TiN(001). It's strained by +2.5% and −3.0% in the plane, to fit the oxide, which has r²SCAN's lattice. The oxide has its exact formula, with no further oxygen for the electrode. From interface 1 to 2, its planes of 8 cations have 12, 12, 16, 16, 16, 16, 13 and 11 O atoms before, between and after them. The electrode has drawn O outwards, so that the oxide's outer layers are rebuilt and have O vacancies of their own. The learned potential PET-MAD annealed its faces from 2200 K, with springs that kept the electrode whole and the layers from mixing. r²SCAN took the lowest of 3 such stacks, tried 14 local disturbances on it (none of the last round lowered it by over 0.06 eV), and relaxed its atoms and period. It is one model, and a real interface has many structures. ", "method": "XPS binding energies by ΔSCF in VASP 6.6.1, with plane waves to 420 eV and PAW potentials, in the meta-GGA r²SCAN, the meta-GGA LAK and the GGA PBEsol, each self-consistent. A binding energy is the total energy with one core electron taken from one atom, less the ground state's, with the atoms held. The valence electrons relax about the hole. The hole is spherical and has no spin, and the other core electrons are frozen, so there are no multiplets, spin–orbit splittings, satellites or widths. The structures were relaxed beforehand in our DFT code's r²SCAN. The runs have the one k-point (¼, ¼, 0), 0.2 eV of Gaussian smearing and no spin. The electron goes to the Fermi level, so the cell stays neutral. The hole's periodic images are removed by this study's own model of a Gaussian charge between grounded plates, with the oxide's calculated optical permittivity. The metal's electrons screen the hole, partly on its own atom, whose gain is counted in the bands within about 1 eV of the Fermi level. Holes are made only in the metal and within about 5.5 Å of it, since in so small a cell a further one and its images can pull the oxide's conduction band down to the Fermi level. The defect has the lowest form that a search found near its site, from starts that were built by rule or proposed by learned potentials. It's named as it was built, and its bonds show what it became. Only a few of the added and near atoms have a hole. Most near ones were picked for a bond to an added atom or for the largest change of their potential in our DFT code, so they aren't typical. The Fermi level sets its charge. Its own images are removed by that model too, with the static permittivity and a charge that is fitted to the far atoms' levels. The PAW files are Al_GW, Hf_sv_GW, N, O and Ti_sv. Where mixing didn't settle, a run went on by direct minimisation, and any error from FEXCP is that first try's.", "known_errors": "Against measurements, this study's HSE06 values (r²SCAN's at metals) were off on average by 0.32 eV (28.4%) in 55 shifts of atoms at interfaces or defects (with the right sign in 50 of the 51 of 0.3 eV or more), 0.33 eV (12.1%) in 16 shifts between layers (with the right sign in 16 of the 16 of 0.3 eV or more) and 0.42 eV (42% of a typical shift of 1 eV) in 38 lines counted from another element's or from a metal's Fermi level. Our marks are 25% with nine right signs in ten for each of the first two groups, and 0.5 eV for the third. By those, the first misses. Without GeO₂'s values, whose miss led us to change Ge's PAW file, the first group was 0.29 eV (26.6%) off, and the first misses. 49 more measured values have no calculated one. A measured peak's assignment to a bonding is itself often inferred, and some were measured on another shell, as Ga's and Ge's 3d. Of the shifts in the first two groups, O's 12 were 0.50 eV (32.1%) off. As a test of the frozen core, HSE06's shifts between gas molecules were set against all-electron ΔSCF in PySCF: Al 2p was, on average over 2 shifts, 0.15 eV (12%) off; O 1s was, on average over 15 shifts, 0.02 eV (1%) off. The oxide's binding energies include this model's interface dipole, and are probably too high: against 18 measurements, such stacks' barriers for electrons in our DFT code's HSE06 were 0.8 eV off on average (25%) with oxidised interfaces and 1.3 eV (42%) with stoichiometric ones, mostly too low. In r²SCAN, in two stacks on Ru, a 4 × 4 mesh of k-points lowered the metal's line by 0.12 to 0.13 eV, which can be most of a metal atom's shift, and six of the oxide's by up to 0.06 eV (6% of a shift of 1 eV). In four stacks, twice the area moved eight of the oxide's lines by −0.07 to +0.12 eV. It raised most those whose hole draws part of an electron into the oxide, as happens where the barrier is low. ", "notes": ["The electrode has drawn O outwards, so that the oxide's outer layers are rebuilt and have O vacancies of their own. "], "conventions": "A shift is positive where the binding energy is higher, and counts from a layer's mean line in the clean stack: O 1s from that of the monoclinic HfO₂(010). A mean line is that of the layer's regular inner atoms, with their mean initial state and the mean screening of up to three of them. In the oxide they are those 3 to 5.5 Å from the metal, which screens them more than it would a thick film, and so unevenly that this zero is uncertain by a few tenths of an eV. A shift's initial-state part is that of the core's Kohn–Sham level in the ground state, and its final-state part is the rest, which comes from how the hole is screened. Each binding energy is calculated as a difference from the same line in a gas, and put on an absolute scale by the measured Al 2p at 79.33 eV in Al(C₅H₇O₂)₃ (as given in Schaaf, Lawrence Berkeley Laboratory preprint LBL-4176, 1975, on an old scale that is probably about 0.2 eV low) and O 1s at 539.9 eV in H₂O (as given in Huang, J. Chem. Theory Comput., 20, 7990, 2024). A shift uses no measured value. Bader charges are our DFT code's, in r²SCAN, without the hole. Atoms keep their numbers in the clean stack. A depth counts from the plane that divides two layers, which an interface's own atoms can lie on either side of. Added atoms follow the last. A change is an atom's binding energy with the defect, less its own in the clean stack. Places in Å count from the defect's centre, with z across the layers.", "mean_lines_of_the_clean_stack": [{"line": "O 1s", "layer": "monoclinic HfO₂(010)", "inner_atoms": 25, "of_which_a_hole_counts_in_the_mean": 3, "shift_eV": "the zero", "O 1s binding energy from the Fermi level, eV": {"r²SCAN": 531.34, "LAK": 531.37, "PBEsol": 531.31}, "standard_deviation_of_their_initial_state_shifts_in_PBEsol_eV": 0.31, "part of the line that is screening by the other layers, in the continuum model, eV": -0.27}], "the_same_atoms_in_the_clean_stack": [{"atom": "O146", "place": "2.1 Å into the monoclinic HfO₂(010) from the electrode's outer plane at interface 1", "bonds_angstrom": {"Hf130": 2.103, "Hf134": 2.147, "Hf136": 2.212, "Ti118": 2.226}, "bader_charge": -1.39, "O 1s shift, eV": {"r²SCAN": 0.22, "LAK": 0.23, "PBEsol": 0.23}, "parts_of_PBEsol's_shift_eV": {"initial_state": 0.44, "final_state": -0.21}, "O 1s binding energy from the Fermi level, eV": {"r²SCAN": 531.56, "LAK": 531.6, "PBEsol": 531.55}, "its_gain_of_electrons_with_the_hole_in_r²SCAN": -0.01}, {"atom": "O128", "place": "2.0 Å into the monoclinic HfO₂(010) from the electrode's outer plane at interface 1", "bonds_angstrom": {"Hf136": 1.956, "Hf132": 1.99, "Ti114": 2.061}, "bond_angles_degrees": [104, 113, 142], "bader_charge": -1.31, "O 1s shift, eV": {"r²SCAN": -0.32, "LAK": -0.32, "PBEsol": -0.29}, "parts_of_PBEsol's_shift_eV": {"initial_state": -0.16, "final_state": -0.13}, "O 1s binding energy from the Fermi level, eV": {"r²SCAN": 531.02, "LAK": 531.05, "PBEsol": 531.03}, "its_gain_of_electrons_with_the_hole_in_r²SCAN": -0.01}], "with_the_defect": [{"place": "3.3 Å into the monoclinic HfO₂(010) from the electrode's outer plane at interface 1", "new_bonds_angstrom": {"O123–Al289": 2.02, "O128–Al289": 1.77, "O140–Al289": 1.89, "O141–Al289": 1.9, "O151–Al289": 1.83}, "atoms_with_a_hole": [{"atom": "Al289", "which": "added", "place": "3.3 Å into the monoclinic HfO₂(010) from the electrode's outer plane at interface 1", "bonds_angstrom": {"O128": 1.772, "O151": 1.828, "O140": 1.887, "O141": 1.901, "O123": 2.024}, "bader_charge": 2.59, "Al 2p binding energy from the Fermi level, eV": {"r²SCAN": 75.27, "LAK": 75.37, "PBEsol": 75.1}, "its_gain_of_electrons_with_the_hole_in_r²SCAN": 0.05}, {"atom": "O146", "which": "3.0 Å from the defect's centre", "place": "2.1 Å into the monoclinic HfO₂(010) from the electrode's outer plane at interface 1", "bonds_angstrom": {"Hf130": 2.013, "Hf134": 2.041, "Ti118": 2.142}, "bond_angles_degrees": [99, 106, 113], "bader_charge": -1.33, "O 1s shift, eV": {"r²SCAN": -0.52, "LAK": -0.51, "PBEsol": -0.48}, "parts_of_PBEsol's_shift_eV": {"initial_state": -0.18, "final_state": -0.3}, "O 1s binding energy from the Fermi level, eV": {"r²SCAN": 530.82, "LAK": 530.86, "PBEsol": 530.84}, "its_gain_of_electrons_with_the_hole_in_r²SCAN": -0.01, "change_eV": {"r²SCAN": -0.74, "LAK": -0.74, "PBEsol": -0.71}, "parts_of_PBEsol's_change_eV": {"initial_state": -0.62, "final_state": -0.09}}, {"atom": "O128", "which": "bonded to the added Al", "place": "2.0 Å into the monoclinic HfO₂(010) from the electrode's outer plane at interface 1", "bonds_angstrom": {"Al289": 1.772, "Hf132": 1.986, "Ti114": 2.042}, "bond_angles_degrees": [102, 127, 130], "bader_charge": -1.44, "O 1s shift, eV": {"r²SCAN": -0.59, "LAK": -0.57, "PBEsol": -0.55}, "parts_of_PBEsol's_shift_eV": {"initial_state": -0.58, "final_state": 0.03}, "O 1s binding energy from the Fermi level, eV": {"r²SCAN": 530.75, "LAK": 530.8, "PBEsol": 530.77}, "its_gain_of_electrons_with_the_hole_in_r²SCAN": 0.0, "change_eV": {"r²SCAN": -0.26, "LAK": -0.25, "PBEsol": -0.26}, "parts_of_PBEsol's_change_eV": {"initial_state": -0.41, "final_state": 0.15}}], "near_atoms_angstrom": {"Al289": [0.0, 0.0, 0.0], "O128": [-0.37, -1.21, -1.24], "O151": [0.87, -1.11, 1.16], "O140": [-1.63, -0.02, 0.95], "O141": [0.64, 1.45, 1.05], "O123": [1.58, 0.62, -1.1], "O146": [-2.15, 1.69, -1.17], "Hf155": [2.02, 0.29, 2.18], "Hf129": [2.13, 2.47, -0.47], "Hf132": [-0.7, -3.15, -0.96], "O126": [0.36, 3.13, -1.25], "N102": [0.01, 0.97, -3.32], "Ti114": [-0.3, -1.07, -3.28], "Hf158": [-0.55, 2.44, 2.53], "Hf159": [0.32, -2.49, 2.56], "O147": [-0.81, -3.43, 1.1], "Ti113": [2.0, 0.5, -3.08]}, "PBEsol's initial-state changes of the near atoms' lines, with no hole, eV": {"O128 1s": -0.41, "O151 1s": 0.06, "O140 1s": -0.19, "O141 1s": -0.06, "O123 1s": -0.07, "O146 1s": -0.62, "Hf155 4f": -0.02, "Hf129 4f": -0.06, "Hf132 4f": -0.12, "O126 1s": -0.31, "N102 1s": -0.2, "Ti114 2p": 0.09, "Hf158 4f": 0.05, "Hf159 4f": 0.03, "O147 1s": -0.01, "Ti113 2p": 0.01}}], "agreement_of_the_functionals_on_the_changes": {"margin": 0.1, "all methods": {"on_each_atom's_sign": {"agree": 2, "disagree": 0}, "on_each_pair's_order": {"agree": 1, "disagree": 0}}, "LAK against r²SCAN": {"on_each_atom's_sign": {"agree": 2, "disagree": 0}, "on_each_pair's_order": {"agree": 1, "disagree": 0}, "mean_difference": 0.005, "mean_absolute_difference_as_percent_of_the_mean_size": 1.0, "mean_absolute_difference_in_changes_between_atoms_as_percent_of_their_mean_size": 2.1}, "PBEsol against r²SCAN": {"on_each_atom's_sign": {"agree": 2, "disagree": 0}, "on_each_pair's_order": {"agree": 1, "disagree": 0}, "mean_difference": 0.015, "mean_absolute_difference_as_percent_of_the_mean_size": 3.0, "mean_absolute_difference_in_changes_between_atoms_as_percent_of_their_mean_size": 6.3}}, "median minutes for one hole on 32 CPUs, with each functional starting from the last one's orbitals": {"PBEsol": 14.5, "r²SCAN": 11.4, "LAK": 17.1}, "run_times": ["single points of the ground state in VASP, in PBEsol, then r²SCAN, then LAK, 2 runs (288 atoms): 2,887 to 6,211 s each on 32 vCPUs (AMD EPYC).", "single points with a core hole in VASP, in PBEsol, then r²SCAN, then LAK, 8 runs (288 atoms): 2,114 to 4,925 s each on 32 vCPUs (AMD EPYC, Intel Xeon)."]}